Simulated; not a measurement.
{"formula": "Mg3RuIr2Sn3", "space_group": "P-62m", "property": "orbital make-up of the electronic states", "method": {"name": "r²SCAN, with Löwdin's projections of the states", "program": "our DFT code", "known_error": "In our tests on 61 crystals, our DFT code and VASP agreed within 0.05 eV on a centre and 1 point on a share nine times in ten, but another choice of orbitals often changes a share by 10 to 60% of itself, and typically moves a centre by 0.1 eV, or by 0.3 for an early metal's d and 0.7 for a metal's p."}, "notes": ["Our DFT code projects the states on free atoms' orbitals, made orthogonal by Löwdin's method, and our own script averages over energy, so counts and shares are approximate.", "A shell's centre is the mean energy of the middle 80% of its filled states, over all its element's atoms, and its marks are the means around their 10% and 90% points. Its count includes its share of the bonds, so a formally empty shell has one too.", "Energies are from the Fermi level, and states are counted down to −12 eV, or −17 for Sn 5s and Sn 5p. A shell may have gaps between its marks, so its centre is a mean and needn't be a level. Weight in a distant band can pull a mark far out, and the centre too.", "Densities of states are of both spins, and are converged to about 5%, except beside narrow peaks and in dips. Those at the Fermi level are averaged over about 0.1 eV, so beside a steep edge they take in its tail.", "The rest of the states lies in shells that aren't named, such as most elements' outer s, or in no orbital, as between the atoms. Most metals' empty p shells aren't projected on, so their neighbours' counts and shares take in part of that weight.", "These states are calculated without spin–orbit coupling, which would split Ir 5d and Sn 5p."], "structure": {"cell": {"a": 7.547, "c": 3.252}, "sites": [["Mg", "3f", 0.3853, 0, 0], ["Ru", "1a", 0, 0, 0], ["Ir", "2d", "1/3", "2/3", 0.5], ["Sn", "3g", 0.7158, 0, 0.5]], "relaxed_in": "r²SCAN", "starting_structure": "a calculated one from the Alexandria database"}, "values": {"filled_shells": {"Ru 4d": {"electrons_per_atom": 7.7, "centre_eV": -2.23, "lower_mark_eV": -4.6, "upper_mark_eV": -0.9}, "Ir 5d": {"electrons_per_atom": 8.5, "centre_eV": -2.34, "lower_mark_eV": -4.0, "upper_mark_eV": -1.0}, "Sn 5s": {"electrons_per_atom": 1.5, "centre_eV": -8.0, "lower_mark_eV": -9.9, "upper_mark_eV": -3.1}, "Sn 5p": {"electrons_per_atom": 3.0, "centre_eV": -3.65, "lower_mark_eV": -6.7, "upper_mark_eV": -0.7}}, "states_at_the_fermi_level_per_eV_per_atom": 0.48, "mean_states_per_eV_per_atom_in_ranges_from_the_fermi_level": {"−1.5 to 0 eV": 0.66, "−0.3 to 0 eV": 0.46, "0 to 0.3 eV": 0.39, "0 to 1.5 eV": 0.36}, "shares_at_the_fermi_level_percent": {"Sn 5p": 33, "Ir 5d": 25, "Ru 4d": 16, "Sn 5s": 5, "the rest": 21}, "states_at_the_fermi_level_per_eV_per_atom_of_its_element": {"Ru 4d": 0.7, "Ir 5d": 0.53, "Sn 5s": 0.069, "Sn 5p": 0.48}}, "ground_state": {"method": "r²SCAN", "program": "our DFT code", "energy_above_hull_meV_per_atom": 49, "magnetic_order": "none"}, "notes_on_the_results": {"notes": ["Within 1.5 eV of the Fermi level the density of states, per eV and atom and averaged over about 0.1 eV, is highest (1.11) at −1.35 eV. Within 1.5 eV of the Fermi level it is lowest (0.24) at +1.30 eV."]}, "run_times": {"this_property": ["Our DFT code, r²SCAN single point with density of states (9 atoms, 396 k-points, 2,000-point k-mesh for the density of states): 21 s on 16 vCPUs (AMD EPYC)."]}}